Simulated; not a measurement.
{"formula": "Sr2Rh2Sb", "space_group": "C2/c", "property": "Mössbauer parameters", "of": {"nucleus": "121Sb"}, "method": {"name": "r²SCAN", "program": "dft", "known_error": "In our tests its isomer shifts missed 16 measured ones by 0.5 mm/s on average, and its quadrupole couplings missed 83 measured ones of various elements, three of them Sb's, by 10% in the median."}, "notes": ["The parameters are for atoms at rest. Velocities are for the γ ray of 37.13 keV. The coupling is eQVzz, for the ground level's tabulated quadrupole moment Q of −543 mb (Stone, IAEA, INDC(NDS)-0833, 2021).", "The isomer shift is against InSb, from the density at the nucleus by a straight line that is fitted to the measured shifts of 16 sites. In our tests that line put InSb itself at +0.47 mm/s, and not at zero. How well it ranks similar crystals hasn't been tested.", "Spin–orbit coupling is left out, which can move the gradients at and beside Sb. In our tests it moved some heavy elements' by next to nothing, and Bi's in Bi₂Se₃ by over half.", "Where the asymmetry is near 1, the signs and Vzz's axis say little."], "values": {"sites": {"Sb": {"isomer_shift_mm_per_s": 1.64, "quadrupole_coupling_mm_per_s": 1.54, "Vzz_1e21_V_per_m2": -3.52, "asymmetry": 0.91, "Vzz_axis": "at 57° to its shortest bond (to Rh)"}}}, "structure": {"cell": {"a": 10.172, "b": 6.011, "c": 8.126, "beta": 102.25}, "sites": [["Sr", "8f", 0.1475, 0.1366, 0.1459], ["Rh", "8f", 0.1327, 0.3628, 0.5008], ["Sb", "4e", 0, 0.6123, 0.25]], "relaxed_in": "r²SCAN", "starting_structure": "a calculated one from the Alexandria database"}, "ground_state": {"method": "r²SCAN", "program": "dft", "energy_above_hull_meV_per_atom": 43, "magnetic_order": "none"}, "notes_on_the_results": {"notes": ["By Löwdin's projections, Sb's valence shell holds 1.44 s and 3.42 p electrons, of which the p orbital along the axis of Vzz holds 1.12 electrons, and the two across it 1.15 each on average. These counts move charge from anions to cations, so they compare only between sites with like neighbours, and to about 0.03 electron. In our tests an imbalance of under 0.2 electron followed the gradient poorly. In a few test crystals an s electron was worth about −19 mm/s of shift, and a p electron +1."]}, "run_times": {"this_property": ["r²SCAN single point with electric field gradients, 2 runs (10 atoms): 19 s (784 k-points) and 34 s (1,680 k-points) on 16 vCPUs (AMD EPYC).", "r²SCAN single point (10 atoms, 384 k-points): 17 s on 16 vCPUs (AMD EPYC).", "Together these used 19 vCPU-minutes."]}}